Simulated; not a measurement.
{"property": "adsorption energy", "adsorbate": "AcOH", "adsorbate_name": "acetic acid", "adsorbate_formula": "C2H4O2", "surface": "bare Au(111)", "series": ["Adsorption of AcOH on the close-packed faces of bare metals, changing the metal"], "definition": "The energy of the slab with one adsorbate, less those of the relaxed clean slab and the free adsorbate, so that a negative one means binding. It has no zero-point, thermal or spin–orbit term.", "method": "Plane-wave PAW DFT, with a dipole correction and Gaussian smearing of 0.2 eV, extrapolated to none. r²SCAN+rVV10 relaxed the slabs at a cutoff of 570 eV with a shifted 2×2 mesh, and their energies are single points with a shifted 4×4 mesh. rev-vdW-DF2 and vdW-DF2 each relaxed the lowest structure and its references again, with no search of its own (so a looser form may be lower in it) and with the slab scaled to its own lattice, at 510 eV (570 for vdW-DF2). The free adsorbate is in a box, at Γ with 0.01 eV of smearing. The DFT code's cutoffs are the middle of a smooth edge, and its single points have its search for lower electronic states. The slab's runs have no spin.", "slab": "The slab was cut from the bulk crystal, with 4 atomic layers. The lowest 2 are held at the bulk's places. Its cell has 64 Au, and one adsorbate on one side, which is 0.86 per nm².", "search": "The learned potential PET-MAD with D3 and another learned potential proposed poses from 240 starts and 48 further moves. DFT took a few steps in 10 trials, and went on to relax 4. The search was for the whole molecule, and didn't look for its reactions, whose products may lie much lower. Starts were put in contact, so a barrier may lie between the gas and a structure here.", "known_errors": "Against 16 measured energies of NH₃ and small organic molecules on Cu, Ag, Au and Pt, r²SCAN+rVV10 failed our check. It missed them by 0.22 eV on average (31% of their mean), always binding too strongly, and changes between like cases by 0.22 eV (42%). The other methods' errors in the energies were 11% in rev-vdW-DF2, 34% in vdW-DF2 and 55% in RPBE (4 cases). Against the RPA on its own structures, on Cu, Ru, Mo and TiN, r²SCAN+rVV10 bound molecules more strongly by 0.42 eV on average (44%, in 38 cases), and atoms and radicals by 0.45 eV (12%, in 17). rev-vdW-DF2 did so by 21% and 13%. In 70 random cases, two searches that were at least as thorough as this one differed by over 0.05 eV in five (by up to 1.2 eV, or about 50%), and in a sixth only one of them found a minimum with the molecule whole. So a lower structure is missed in a few per cent or more. In 25 cases, 1.3 to 2 times the area moved the energy by 0.02 eV on average (1%), and 0.19 at most. On ten metallic faces two more held layers moved CO's and O's energies by 0.06 eV on average (2%), and by 0.13 at most.", "notes": ["The slab lacks the real face's herringbone reconstruction."], "adsorption_energy_eV": {"r²SCAN+rVV10": -0.52, "rev-vdW-DF2": -0.38, "vdW-DF2": -0.33}, "agreement": "The 3 functionals agree on the sign. They span 0.19 eV, or 37% of r²SCAN+rVV10's value.", "log10_of_the_desorption_rate_per_s": {"about": "Only an estimate, which takes the binding energy for the barrier. Its prefactor of 1e16 per second is assumed, and could be off by two or three powers of ten. Each 0.1 eV of error in the energy is about another, and r²SCAN+rVV10 mostly binds too strongly, so the true rate is probably higher, and may lie outside the range. A reaction may come first.", "150 °C": {"r²SCAN+rVV10": 10, "range_over_the_functionals": [10, 12]}, "300 °C": {"r²SCAN+rVV10": 11, "range_over_the_functionals": [11, 13]}}, "in_r²SCAN+rVV10": {"geometry": {"about": "A bond here is a distance within 0.4 Å of the sum of two covalent radii, or 0.3 Å with H, and a partial one within about 0.7 Å.", "binding": "Its O is near enough to the surface's Au for a long or partial bond.", "bonds_to_the_surface": {"adsorbate O (which had bonds to 1 C) to surface Au": {"ang": [2.52], "bond_index_ICOBI": [0.08]}}, "height_of_its_lowest_O_over_the_outermost_Au_ang": 2.51, "its_most_changed_bonds_free_and_adsorbed_ang": {"C–O": [[1.356, 1.33], [1.203, 1.219]], "O–H": [[0.968, 0.983]], "C–C": [[1.496, 1.495]]}, "largest_move_in_the_slab_but_for_H_ang": {"Au": 0.03}, "shortest_distance_to_its_periodic_images_ang": 9.49}, "parts_of_the_energy_eV": {"straining_the_slab": 0.01, "straining_the_adsorbate": 0.03, "joining_the_two_in_those_shapes": -0.56}, "rVV10's_term_within_the_whole_eV": -0.25, "bader_charges_e": {"net_on_the_adsorbate's_atoms": 0.01, "at_its_closest_bonds_before_and_after": {"adsorbate O (which had bonds to 1 C)": [-1.23, -1.21], "surface Au": [-0.03, 0.08]}}, "dipole_of_the_free_adsorbate_debye": 1.77, "work_function_clean_and_covered_eV": [5.26, 4.53], "d_band_centre_of_the_clean_site_from_the_fermi_level_eV": {"Au": -3.66}, "structure": {"about": "In Å, from the slab's nearest atom, with z along the outward normal.", "cell_ang": [[11.597, 0.0, 0.0], [-5.799, 10.044, 0.0], [0.0, 0.0, 28.0]], "adsorbate": ["C 0.26 0.01 4.82", "C 0.46 -0.21 3.36", "O -0.29 0.21 2.50", "O 1.56 -0.92 3.10", "H 0.26 -0.95 5.34", "H -0.68 0.54 4.99", "H 1.09 0.59 5.21", "H 1.65 -1.02 2.13"], "nearest_atoms_of_the_slab": ["Au 0.00 0.00 0.00", "Au 1.46 -2.52 -0.02", "Au 2.91 0.00 -0.02", "Au -1.46 2.53 -0.03", "Au -2.92 0.00 -0.03", "Au 4.35 -2.51 0.00", "Au 1.45 2.53 -0.02", "Au -1.46 -2.52 -0.02", "Au 2.89 -5.02 -0.01", "Au 2.92 -1.69 -2.40"]}}, "as_the_other_functionals_relaxed_it": {"rev-vdW-DF2": {"lattice_longer_by_percent": 0.8, "distance_from_its_O_to_Au_ang": 2.59}, "vdW-DF2": {"lattice_longer_by_percent": 6.2, "binding": "No atom of it is within bonding distance of the surface, and it has no ordinary hydrogen bond.", "distance_from_its_O_to_Au_ang": 2.97}}, "orbital_levels_from_the_vacuum_eV": {"about": "An empty level within 1.2 eV of the vacuum is left out.", "r²SCAN+rVV10": {"free_adsorbate": {"highest_filled": -6.82}}}, "runs_below": "They are those on the slab with its adsorbate, and any that ran out of memory. The references' had like inputs, and are left out with their warnings. The first steps were stopped after six on purpose, which the DFT code can call a failure.", "run_times": ["relaxations with a learned potential, and not DFT (72 atoms): 14 s on one shared H100.", "search for poses with the learned potential PET-MAD-S 1.6.0 and D3 (72 atoms): 1,028 s on 16 vCPUs (AMD EPYC).", "r²SCAN+rVV10 first steps from several poses in the DFT code, 3 runs (72 atoms): 608 to 1,960 s each on 8 vCPUs (AMD EPYC, Intel Xeon).", "r²SCAN+rVV10 relaxation, 4 runs (72 atoms): 143 to 732 s each on 8 vCPUs (AMD EPYC, Intel Xeon).", "r²SCAN+rVV10 single point, 4 runs (72 atoms): 448 to 1,242 s each on 16 vCPUs (AMD EPYC, Intel Xeon).", "rev-vdW-DF2 relaxation (72 atoms): 189 s on 8 vCPUs (AMD EPYC).", "rev-vdW-DF2 single point (72 atoms): 83 s on 16 vCPUs (AMD EPYC).", "vdW-DF2 relaxation (72 atoms): 1,043 s on 8 vCPUs (AMD EPYC).", "vdW-DF2 single point (72 atoms): 122 s on 16 vCPUs (AMD EPYC)."]}